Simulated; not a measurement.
{"formula": "La4SiAsS2", "space_group": "P2/m", "property": "plasma frequency and Fermi velocity", "method": {"name": "r²SCAN+rVV10", "program": "The DFT code and BoltzTraP2 26.3.1", "known_error": "In our tests on 28 metals, its plasma frequencies missed the measured ones by 13% in the median and were mostly too high, most of all in the magnets Fe and FeSn, at 1.7 and 2.6 times the measured."}, "notes": ["BoltzTraP2 interpolated the bands from 1888 irreducible k-points. The sums over the Fermi surface are at 300 K, without spin–orbit coupling. The plasma frequency is Drude's, unscreened. All electrons are taken to have one mean free path λ, which isn't calculated. Correlations that make electrons heavier are left out."], "values": {"plasma_frequency_eV": 3.27, "rms_fermi_velocity_1e5_m_per_s": 6.44, "resistivity_times_mean_free_path_1e-16_ohm_m2": 29.6, "lowest_plasma_frequency_eV": 3.27, "highest_plasma_frequency_eV": 3.29, "resistivity_times_mean_free_path_along_best_axis_1e-16_ohm_m2": 29.1, "resistivity_times_mean_free_path_along_worst_axis_1e-16_ohm_m2": 30.1}, "structure": {"cell": {"a": 7.373, "b": 4.293, "c": 7.445, "beta": 109.65}, "sites": [["La", "2m", 0.2488, 0, 0.7522], ["La", "2n", 0.2495, 0.5, 0.2482], ["Si", "1a", 0, 0, 0], ["As", "1f", 0, 0.5, 0.5], ["S", "1e", 0.5, 0.5, 0], ["S", "1g", 0.5, 0, 0.5]], "relaxed_in": "r²SCAN+rVV10", "starting_structure": "a calculated one from the Alexandria database"}, "ground_state": {"method": "r²SCAN+rVV10", "program": "dft", "energy_above_hull_meV_per_atom": 23, "magnetic_order": "none"}, "notes_on_the_results": {"notes": ["The plasma frequency is 3.29 eV at 9° from a and 3.27 across that direction, with a root mean square of 3.27. On their own k-mesh, these sums have 0.27 states per eV and atom at the Fermi level.", "The resistivity times λ is 29.1 × 10⁻¹⁶ Ω m² along b, 29.6 at 12° from [101] and 30.1 at 12° from [10−1], with a harmonic mean of 29.6."]}, "run_times": {"this_property": ["r²SCAN+rVV10 single point with band energies, 7 runs (8 atoms, 224 k-points): from 12 s (bands at 100 k-points) to 39 s (bands at 1,888 k-points) on 16 vCPUs (AMD EPYC), summing to 2.3 min.", "BoltzTraP2, band interpolation and Boltzmann transport, 4 runs (8 atoms, 3 bands): from 4 s (100 irreducible k-points) to 21 s (1,888 irreducible k-points) on 4 vCPUs (AMD EPYC), summing to 34 s.", "Together these used 39 vCPU-minutes."]}}